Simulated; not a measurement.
{"formula": "YSe", "space_group": "Fm-3m", "property": "plasma frequency and Fermi velocity", "method": {"name": "r²SCAN", "program": "The DFT code and BoltzTraP2 26.3.1", "known_error": "In our tests on 28 metals, its plasma frequencies missed the measured ones by 13% in the median and were mostly too high, most of all in the magnets Fe and FeSn, at 1.7 and 2.6 times the measured."}, "notes": ["BoltzTraP2 interpolated the bands from 145 irreducible k-points. The sums over the Fermi surface are at 300 K, without spin–orbit coupling. The plasma frequency is Drude's, unscreened. All electrons are taken to have one mean free path λ, which isn't calculated. Correlations that make electrons heavier are left out."], "values": {"plasma_frequency_eV": 6.52, "rms_fermi_velocity_1e5_m_per_s": 8.77, "resistivity_times_mean_free_path_1e-16_ohm_m2": 10.7}, "structure": {"cell": {"a": 5.76}, "sites": [["Y", "4a", 0, 0, 0], ["Se", "4b", 0.5, 0.5, 0.5]], "relaxed_in": "r²SCAN", "starting_structure": "a measured one from the Crystallography Open Database"}, "ground_state": {"method": "r²SCAN", "program": "dft", "energy_above_hull_meV_per_atom": 0, "magnetic_order": "none"}, "run_times": {"this_property": ["r²SCAN single point with band energies, 3 runs (2 atoms, 1,024 k-points): from 2 s (bands at 145 k-points) to 5 s (bands at 320 k-points) on 4 vCPUs, summing to 10 s.", "BoltzTraP2, band interpolation and Boltzmann transport, 2 runs (2 atoms, 3 bands): 7 s (72 irreducible k-points) and 7 s (145 irreducible k-points) on 4 vCPUs (Intel Xeon).", "Together these used 96 vCPU-seconds."]}}